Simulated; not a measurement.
{"formula": "MgTe", "space_group": "P6_3mc", "property": "point defect", "of": {"defect": "Te vacancy"}, "method": {"name": "HSE06 supercell at one k-point, with the atoms held where r²SCAN+rVV10 left them after a search in PBEsol, and corrected for its size", "program": "VASP 6.6.1, with our DFT code for the band gap and the permittivities, and pydefect 0.10.1 for the correction", "known_error": "Seven anion vacancies' levels were 0.5 eV from measured ones on average."}, "notes": ["Charges from +2 to −4 were calculated, in a supercell of 48 atoms whose images lie 11.8 Å apart. There, at one mean-value k-point, away from Γ, VASP relaxed 20 defect structures with PBEsol, and then, with r²SCAN+rVV10, the best at each charge that the defect held. A relaxation stops, often at its first step in the second functional, once it is predicted to gain under 4 meV more in the first or 8 meV in the second, and that gain is counted. One that runs out of steps may have up to 50 meV left. The size correction (after Kumagai and Oba) uses a static permittivity of 7.1 to 7.5 by axis.", "Only the nearest neighbours are listed, so longer bonds may be left out.", "The remaining notes are on the crystal's structure and ground state.", "The gap in r²SCAN+rVV10 is typically 20 to 30% too narrow, by our tests.", "With spin–orbit coupling a gap in r²SCAN+rVV10 is usually too narrow, so it needn't be nearer the real one than the gap without."], "caution": "Some of these results are doubtful; see the notes after them.", "structure": {"cell": {"a": 4.559, "c": 7.426}, "sites": [["Mg", "2b", "1/3", "2/3", 0], ["Te", "2b", "1/3", "2/3", 0.3762]], "relaxed_in": "r²SCAN+rVV10", "starting_structure": "a measured one from the Crystallography Open Database"}, "values": {"host_band_gap_eV": 3.38, "stable_charges": [2, 0, -1, -2], "transition_levels": [{"charges": "+2/0", "above_valence_band_eV": 1.79, "below_conduction_band_eV": 1.58}, {"charges": "0/-1", "above_valence_band_eV": 2.93, "below_conduction_band_eV": 0.44}, {"charges": "-1/-2", "above_valence_band_eV": 3.31, "below_conduction_band_eV": 0.06}]}, "ground_state": {"method": "r²SCAN+rVV10", "program": "our DFT code", "energy_above_hull_meV_per_atom": 0, "magnetic_order": "none"}, "notes_on_the_results": {"notes": ["VASP then ran HSE06 on five of the defect's structures and on the perfect cell, with the atoms held. Those are the states that were stable in r²SCAN or might become so, and the hybrid hasn't tested any other charge. The valence-band top is the perfect cell's highest level, moved by r²SCAN's step from its k-point to the true top, and the gap of 3.4 eV is HSE06's by our DFT code. These values leave out spin–orbit coupling, which narrows the ground state's gap by 0.26 eV.", "As the Fermi level rises through the gap, the defect's charge goes from +2 to 0, then −1, then −2. (+2/0) lies 1.79 eV above the valence-band top and 1.58 eV below the conduction-band bottom. It takes more than one electron at once (negative U), and there the charge +1 lies 0.20 eV higher. (0/−1) lies 2.93 eV above the valence-band top and 0.44 eV below the conduction-band bottom. (−1/−2) lies 3.31 eV above the valence-band top and 0.06 eV below the conduction-band bottom.", "Counting from the valence-band top, the study from r²SCAN+rVV10's energies, in the same gap, has (+2/0) at 1.68 eV; (0/−1) at 2.83 eV.", "At a charge of +2, one Mg atom nearby moves 1.4 Å away from the site, and then has 4 Te at 2.74 to 3.12 Å, while 2 other Mg atoms move 0.7 Å away from the site. At a charge of 0, one Mg atom nearby moves 1.3 Å away from the site, and then has 4 Te at 2.74 to 3.11 Å, while one other Mg atom moves 0.7 Å towards the site. At a charge of −1, with one unpaired electron and 53% of the atoms' spin on four Mg, its 4 nearest Mg (at first 2.79 Å away) move by 0.5 to 0.7 Å inwards. At a charge of −2, its 4 nearest Mg (at first 2.79 Å away) move by 0.5 to 0.7 Å inwards.", "That near the conduction-band bottom, and at so high a charge, (−1/−2) may not lie in the gap at all, given the error of the correction for the cell's size.", "HSE06 often makes so wide a gap too narrow, by a few tenths of an eV or, in the widest, by over 2 eV, so levels may lie further from one edge or both than is given, and one just inside the true gap may be missed."]}, "run_times": {"this_property": ["Our DFT code, r²SCAN single point, 2 runs (4 atoms): 2 s (75 k-points) and 3 s (320 k-points) on 4 vCPUs (AMD EPYC).", "Our DFT code, r²SCAN single point with band energies, 3 runs (4 atoms): from 2 s (75 k-points, bands at 3 k-points) to 5 s (75 k-points, bands at 60 k-points) on 4 vCPUs (AMD EPYC), summing to 10 s.", "Our DFT code, HSE06 single point with band energies (4 atoms, 48 k-points, bands at 3 k-points): 14 s on 16 vCPUs (Intel Xeon).", "Our DFT code, r²SCAN DFPT Γ-point phonons, permittivity and Born charges with their ground state (4 atoms, 75 k-points, 600-point k-mesh for the field's response in a reduced basis): 68 s on 4 vCPUs (AMD EPYC).", "pydefect, finite-size charge corrections, 26 runs: 2 to 3 s each on 4 vCPUs, summing to 54 s.", "Its runs, timed or not, include those on the perfect crystal, and the semilocal search for the defect's structures."]}}